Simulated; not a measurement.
{"material": "Nb(110) on TaN-ended Ta₂N(11−21) (ε-Fe₂N structure)", "family": "metal films on conducting carbides and nitrides", "design": {"metal": "Nb(110)", "substrate": "Ta2N(11-21):TaN"}, "interface": "Nb(110) on TaN-ended Ta₂N(11−21) (ε-Fe₂N structure)", "metal_structure": "bcc", "model": "A clean film on a clean face, at 0 K. It is strained to a common cell with at least six of its atoms to a layer, and never to a smaller one or a multiple of that, even where the two lattices match, so it usually meets the face at many different sites. The work of adhesion is the work to part them, or twice the metal's surface energy if that is less. The contact angle follows from it by the Young–Dupré equation.", "method": "r²SCAN+rVV10 with PAW at 450 eV, in the DFT code. The learned potential PET-MAD searched for the face's reconstruction and the film's placing, and DFT relaxed the lowest that it found, with the ceramic's lower half held and the film's outer layers rigid. There is no dipole correction. Each material's crystal and surface energy, and an insulator's band edges, were calculated once beforehand, and aren't among this design's timed runs.", "check_against_measurements": {"summary": "The work of adhesion was compared with published wetting, mostly read at second hand (Samsonov 1980, Xiao 1996, Nicholas 1998, Frage 2002, and others). Nearly all is of liquid drops, whose works were divided by 0.78, the median ratio of the liquids' measured tensions to the calculated surface energies. Only six pairs on these crystals were scored, too few for a verdict. Changes between Ag, Cu, Co and Ni on TiN were 0.89 J/m² off, against 1.68 for predicting none. The one change of substrate was 2.7 J/m² off, against a single doubtful angle for Co on ZrN, so the least change is supported only for a change of metal. On TiN and TiC, Ag, Cu, Co and Sn came out 0.5 to 1.2 J/m² too high. Pairs that reacted in the laboratory or were disputed were left out, though some are allowed here, such as Co on TiC. The angle was not scored, and the height is unchecked. Those six are all on the rock salt structure. Two that were found later, Cu on Mo₂C and Ag on Ti₂SnC, were missed by 0.1 and 0.2 J/m². The second was calculated to wet fully, so its value is just twice silver's surface energy. The other structures are unchecked, as are films of Sb, Bi and compounds.", "properties": {"work of adhesion": {"bar": "missed, with an error in a change of 1.30 J/m² where at most 0.45 was allowed, on 4 independent changes where 8 were needed", "least_change_taken_as_resolved": "1.5 J/m²"}}}, "warnings": ["This face's ending names its highest atoms, or an ionic crystal's highest cation, which needn't make up its whole outer plane."], "work_of_adhesion_J_per_m2": 4.21, "work_to_part_J_per_m2": 4.21, "work_to_part_before_sides_relax_J_per_m2": 4.77, "work_to_part_by_PET_MAD_J_per_m2": 3.91, "given_back_as_sides_relax_J_per_m2": {"film": 0.26, "ceramic": 0.3}, "contact_angle_degrees": 46, "metal_surface_energy_J_per_m2": 2.48, "ceramic_surface_energy_mean_of_both_faces_J_per_m2": 2.89, "first_layer_above_highest_ceramic_atom_angstrom": 2.19, "first_layer_to_nearest_ceramic_atom": {"Nb–Ta": {"least_angstrom": 2.65, "mean_angstrom": 2.79, "film_atoms": 13, "film_atoms_near_the_least": 13, "near_means_within_angstrom": 0.35}, "Nb–N": {"least_angstrom": 2.22, "mean_angstrom": 3.16, "film_atoms": 13, "film_atoms_near_the_least": 3, "near_means_within_angstrom": 0.35}}, "in_the_top_angstrom_of_a_cell_of_the_bare_face": "2 N and 6 Ta", "area_angstrom2": 102.1, "film_principal_strains": [0.0608, -0.0358], "angle_as_laid_between_film_shortest_in_plane_bond_and_face_shortest_repeat_degrees": 23.1, "k_mesh": [4, 2, 1], "crystals": ["Ta₂N is indexed in P-31m, with a = 5.279 Å, c = 4.921 Å, as DFT relaxed it. It started from the Materials Project's entry mp-1079438, which PET-MAD relaxed first."], "structure_relaxed_by_PET_MAD": {"cell_angstrom": [[7.217, 0.0, 0.0], [-2.849, 14.149, 0.0], [0.0, 0.0, 28.378]], "elements": ["Ta", "Ta", "Ta", "Ta", "Ta", "Ta", "N", "N", "Ta", "Ta", "Ta", "Ta", "Ta", "Ta", "N", "N", "N", "N", "Ta", "Ta", "Ta", "Ta", "Ta", "Ta", "N", "N", "Ta", "Ta", "Ta", "Ta", "Ta", "Ta", "N", "N", "N", "N", "Ta", "Ta", "Ta", "Ta", "Ta", "Ta", "N", "N", "Ta", "Ta", "Ta", "Ta", "Ta", "Ta", "N", "N", "N", "N", "Ta", "Ta", "Ta", "Ta", "Ta", "Ta", "N", "N", "Ta", "Ta", "Ta", "Ta", "Ta", "Ta", "N", "N", "N", "N", "Nb", "Nb", "Nb", "Nb", "Nb", "Nb", "Nb", "Nb", "Nb", "Nb", "Nb", "Nb", "Nb", "Nb", "Nb", "Nb", "Nb", "Nb", "Nb", "Nb", "Nb", "Nb", "Nb", "Nb", "Nb", "Nb", "Nb", "Nb", "Nb", "Nb", "Nb", "Nb", "Nb", "Nb", "Nb", "Nb", "Nb", "Nb", "Nb", "Nb", "Nb", "Nb", "Nb", "Nb", "Nb", "Nb", "Nb", "Nb", "Nb", "Nb", "Nb", "Nb"], "positions_angstrom": [[2.127, 10.255, 13.51], [3.806, 2.862, 13.589], [0.665, 7.677, 13.565], [1.607, 0.506, 13.553], [4.125, 12.372, 13.552], [5.697, 5.481, 13.484], [-1.019, 12.524, 13.395], [0.596, 5.554, 13.468], [-0.881, 10.356, 13.256], [0.736, 3.432, 13.279], [1.046, 12.934, 13.349], [2.731, 5.573, 13.363], [4.273, 8.095, 13.333], [6.08, 1.045, 13.344], [4.21, 10.258, 13.464], [5.829, 3.296, 13.472], [0.692, 9.31, 12.24], [2.203, 2.165, 12.341], [-1.092, 12.688, 11.261], [0.399, 5.673, 11.287], [4.158, 10.384, 11.236], [5.635, 3.318, 11.25], [2.236, 8.083, 11.239], [3.707, 0.94, 11.311], [4.332, 8.248, 11.134], [5.81, 1.185, 11.158], [3.147, 13.21, 10.943], [4.541, 6.128, 10.908], [-0.795, 8.441, 10.97], [0.699, 1.394, 10.935], [1.145, 10.847, 10.859], [2.653, 3.725, 10.894], [0.749, 7.279, 9.918], [2.204, 0.195, 9.942], [4.606, 11.978, 9.908], [6.061, 4.921, 9.932], [4.183, 8.392, 8.951], [5.608, 1.317, 8.951], [0.828, 13.107, 8.95], [2.253, 6.033, 8.95], [-1.102, 10.75, 8.95], [0.323, 3.676, 8.95], [1.012, 10.988, 8.749], [2.437, 3.913, 8.749], [1.205, 8.873, 8.577], [2.63, 1.798, 8.577], [3.141, 11.264, 8.512], [4.566, 4.19, 8.512], [-2.169, 13.609, 8.568], [-0.744, 6.535, 8.568], [4.808, 9.898, 5.509], [6.233, 2.823, 5.509], [2.747, 7.588, 7.636], [4.171, 0.513, 7.636], [0.828, 11.184, 6.603], [2.252, 4.109, 6.603], [-1.09, 8.774, 6.528], [0.334, 1.699, 6.528], [2.791, 13.482, 6.634], [4.216, 6.408, 6.634], [-2.313, 13.731, 6.272], [-0.888, 6.657, 6.272], [-2.051, 11.605, 6.443], [-0.627, 4.531, 6.443], [-0.195, 13.973, 6.319], [1.23, 6.898, 6.319], [3.169, 9.295, 6.433], [4.594, 2.221, 6.433], [1.272, 12.807, 5.5], [2.696, 5.732, 5.5], [1.003, 9.068, 6.25], [2.428, 1.993, 6.25], [5.274, 4.55, 15.944], [7.916, 5.7, 15.718], [6.014, 7.934, 15.728], [10.602, 6.849, 15.797], [8.634, 9.096, 15.896], [6.692, 11.491, 15.731], [4.443, 13.574, 16.014], [4.159, 10.156, 15.705], [9.266, 12.377, 15.865], [6.993, 14.614, 16.042], [4.662, 16.564, 15.88], [9.371, 15.578, 16.004], [9.93, 3.638, 15.946], [5.261, 3.128, 18.272], [7.811, 4.197, 18.221], [5.746, 6.354, 18.191], [10.355, 5.31, 18.215], [8.295, 7.462, 18.165], [6.251, 9.639, 18.145], [4.171, 11.764, 18.218], [10.931, 8.51, 18.148], [8.833, 10.682, 18.199], [6.714, 12.837, 18.234], [4.56, 15.075, 18.263], [9.247, 13.962, 18.283], [7.09, 16.172, 18.298], [5.539, 4.726, 20.547], [8.096, 5.814, 20.547], [5.992, 7.991, 20.547], [10.652, 6.903, 20.547], [8.549, 9.08, 20.547], [6.445, 11.256, 20.547], [4.341, 13.433, 20.547], [3.889, 10.168, 20.547], [9.002, 12.345, 20.547], [6.898, 14.522, 20.547], [4.794, 16.698, 20.547], [9.454, 15.61, 20.547], [10.2, 3.638, 20.547], [5.313, 3.093, 22.878], [7.87, 4.182, 22.878], [5.766, 6.358, 22.878], [10.426, 5.27, 22.878], [8.322, 7.447, 22.878], [6.219, 9.624, 22.878], [4.115, 11.801, 22.878], [10.879, 8.535, 22.878], [8.775, 10.712, 22.878], [6.672, 12.889, 22.878], [4.568, 15.066, 22.878], [9.228, 13.977, 22.878], [7.124, 16.154, 22.878]]}, "structure_relaxed_by_DFT": {"cell_angstrom": [[7.217, 0.0, 0.0], [-2.849, 14.149, 0.0], [0.0, 0.0, 28.378]], "elements": ["Ta", "Ta", "Ta", "Ta", "Ta", "Ta", "N", "N", "Ta", "Ta", "Ta", "Ta", "Ta", "Ta", "N", "N", "N", "N", "Ta", "Ta", "Ta", "Ta", "Ta", "Ta", "N", "N", "Ta", "Ta", "Ta", "Ta", "Ta", "Ta", "N", "N", "N", "N", "Ta", "Ta", "Ta", "Ta", "Ta", "Ta", "N", "N", "Ta", "Ta", "Ta", "Ta", "Ta", "Ta", "N", "N", "N", "N", "Ta", "Ta", "Ta", "Ta", "Ta", "Ta", "N", "N", "Ta", "Ta", "Ta", "Ta", "Ta", "Ta", "N", "N", "N", "N", "Nb", "Nb", "Nb", "Nb", "Nb", "Nb", "Nb", "Nb", "Nb", "Nb", "Nb", "Nb", "Nb", "Nb", "Nb", "Nb", "Nb", "Nb", "Nb", "Nb", "Nb", "Nb", "Nb", "Nb", "Nb", "Nb", "Nb", "Nb", "Nb", "Nb", "Nb", "Nb", "Nb", "Nb", "Nb", "Nb", "Nb", "Nb", "Nb", "Nb", "Nb", "Nb", "Nb", "Nb", "Nb", "Nb", "Nb", "Nb", "Nb", "Nb", "Nb", "Nb"], "positions_angstrom": [[2.133, 10.215, 13.469], [3.818, 2.981, 13.524], [0.617, 7.681, 13.552], [1.619, 0.524, 13.538], [4.124, 12.354, 13.495], [5.733, 5.481, 13.47], [-1.033, 12.517, 13.422], [0.624, 5.549, 13.451], [-0.879, 10.334, 13.254], [0.757, 3.446, 13.22], [1.02, 12.892, 13.301], [2.766, 5.606, 13.325], [4.334, 8.066, 13.323], [6.073, 1.014, 13.319], [4.226, 10.237, 13.444], [5.893, 3.256, 13.63], [0.697, 9.281, 12.203], [2.21, 2.171, 12.302], [-1.08, 12.698, 11.257], [0.416, 5.646, 11.268], [4.143, 10.391, 11.218], [5.652, 3.322, 11.264], [2.256, 8.049, 11.226], [3.694, 0.944, 11.307], [4.343, 8.257, 11.133], [5.787, 1.186, 11.159], [3.129, 13.191, 10.917], [4.552, 6.112, 10.903], [-0.788, 8.45, 10.95], [0.678, 1.386, 10.942], [1.188, 10.836, 10.865], [2.688, 3.712, 10.86], [0.74, 7.284, 9.917], [2.186, 0.2, 9.941], [4.632, 12.006, 9.907], [6.078, 4.938, 9.933], [4.183, 8.392, 8.951], [5.608, 1.317, 8.951], [0.828, 13.107, 8.95], [2.253, 6.033, 8.95], [-1.102, 10.75, 8.95], [0.323, 3.676, 8.95], [1.012, 10.988, 8.749], [2.437, 3.913, 8.749], [1.205, 8.873, 8.577], [2.63, 1.798, 8.577], [3.141, 11.264, 8.512], [4.566, 4.19, 8.512], [-2.169, 13.609, 8.568], [-0.744, 6.535, 8.568], [4.808, 9.898, 5.509], [6.233, 2.823, 5.509], [2.747, 7.588, 7.636], [4.171, 0.513, 7.636], [0.828, 11.184, 6.603], [2.252, 4.109, 6.603], [-1.09, 8.774, 6.528], [0.334, 1.699, 6.528], [2.791, 13.482, 6.634], [4.216, 6.408, 6.634], [-2.313, 13.731, 6.272], [-0.888, 6.657, 6.272], [-2.051, 11.605, 6.443], [-0.627, 4.531, 6.443], [-0.195, 13.973, 6.319], [1.23, 6.898, 6.319], [3.169, 9.295, 6.433], [4.594, 2.221, 6.433], [1.272, 12.807, 5.5], [2.696, 5.732, 5.5], [1.003, 9.068, 6.25], [2.428, 1.993, 6.25], [5.195, 4.528, 15.887], [7.928, 5.699, 15.685], [6.017, 7.939, 15.692], [10.614, 6.834, 15.78], [8.635, 9.077, 15.879], [6.709, 11.476, 15.701], [4.438, 13.574, 15.963], [4.145, 10.163, 15.659], [9.278, 12.402, 15.788], [6.906, 14.575, 16.054], [4.517, 16.58, 15.767], [9.271, 15.564, 15.922], [9.832, 3.518, 15.854], [5.221, 3.116, 18.188], [7.772, 4.174, 18.123], [5.731, 6.339, 18.113], [10.33, 5.294, 18.132], [8.282, 7.439, 18.104], [6.246, 9.626, 18.08], [4.135, 11.747, 18.15], [10.925, 8.48, 18.073], [8.822, 10.653, 18.124], [6.685, 12.798, 18.179], [4.508, 15.066, 18.189], [9.214, 13.952, 18.2], [7.051, 16.144, 18.238], [5.514, 4.71, 20.434], [8.071, 5.798, 20.434], [5.967, 7.975, 20.434], [10.627, 6.887, 20.434], [8.524, 9.063, 20.434], [6.42, 11.24, 20.434], [4.316, 13.417, 20.434], [3.864, 10.152, 20.434], [8.976, 12.329, 20.434], [6.873, 14.506, 20.434], [4.769, 16.682, 20.434], [9.429, 15.594, 20.434], [10.174, 3.621, 20.434], [5.288, 3.077, 22.764], [7.844, 4.166, 22.764], [5.741, 6.342, 22.764], [10.401, 5.254, 22.764], [8.297, 7.431, 22.764], [6.194, 9.608, 22.764], [4.09, 11.784, 22.764], [10.854, 8.519, 22.764], [8.75, 10.696, 22.764], [6.646, 12.873, 22.764], [4.543, 15.05, 22.764], [9.203, 13.961, 22.764], [7.099, 16.138, 22.764]]}, "run_times": ["search of a film's placings with PET-MAD (124 atoms): 135 s on 16 vCPUs (AMD EPYC).", "r²SCAN+rVV10 relaxation of a slab, 5 runs (52 to 124 atoms): 64 to 482 s each on 16 vCPUs (AMD EPYC, Intel Xeon)."]}